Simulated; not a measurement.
{"formula": "LiCu3TiSe4", "space_group": "P-43m", "property": "refractive index and optical absorption", "method": {"name": "r²SCAN by independent particles, moved to HSE06's gap, without excitons, local fields, phonons or spin–orbit coupling", "program": "dft", "known_error": "In our tests on 54 crystals with direct gaps over 1.2 eV, it missed the refractive index measured below the gap by 3% on average, while Abbe numbers were about a quarter too high, and absorption near the edge was often only half the measured."}, "notes": ["The onsets share the error of HSE06's gap. In our tests on nine compounds of Cu with an early transition metal, HSE06 was usually too wide, by 0.3 eV on average, and in two such oxides of Ag it was within 0.25.", "Coordinates of k are in the reciprocal axes of the conventional cell.", "The remaining notes are on the crystal's structure and ground state.", "r²SCAN puts Cu's and Ag's filled d levels too high, so such a compound's gap is typically 0.6 to 1.1 eV too narrow, and can close."], "caution": "Some of these results are doubtful; see the notes after them.", "values": {"refractive_index_at_long_wavelengths": 2.63, "electronic_permittivity": 6.93, "refractive_index_at_589_nm": 2.95, "abbe_number": null, "onset_of_direct_absorption_at_1_per_μm_eV": 2.68, "onset_above_band_gap_eV": 0.47, "onset_of_direct_absorption_at_10_per_μm_eV": 2.81, "direct_absorption_at_589_nm_per_μm": 0, "efficiency_of_an_ideal_solar_cell_0.5_μm_thick_by_direct_absorption_percent": 7.2}, "structure": {"cell": {"a": 5.707}, "sites": [["Li", "1a", 0, 0, 0], ["Cu", "3c", 0, 0.5, 0.5], ["Ti", "1b", 0.5, 0.5, 0.5], ["Se", "4e", 0.2572, 0.2572, 0.2572]], "relaxed_in": "r²SCAN", "starting_structure": "a calculated one, made by putting other elements into a structure from the Materials Project or the Crystallography Open Database and relaxing it with the learned potential PET-OMat"}, "ground_state": {"method": "r²SCAN", "program": "dft", "energy_above_hull_meV_per_atom": 0, "magnetic_order": "none"}, "notes_on_the_results": {"notes": ["Every transition is moved up by 0.78 eV, which makes the least direct gap 2.68 eV, as in HSE06. The band gap in HSE06 is 2.21 eV, and without phonons nothing is absorbed between the two.", "The transition across r²SCAN's least direct gap, at a point near k = (0.5, 0.5, 0.25), is forbidden or nearly so: its Kane energy 2|p|²/m is under 0.01 eV. The first transition at that point whose mean Kane energy is 1 eV or more lies 2.61 eV higher.", "Up to 10 eV, the mean ε₂, smoothed by 0.1 eV, has peaks of 11 at 3.3 eV, 8.5 at 4.1 eV, 9.6 at 6.2 eV and 7.3 at 9.0 eV.", "The index rises by 0.4347 from 656 to 486 nm, for an Abbe number of 4.5, which doesn't count, since the crystal absorbs at or near those wavelengths.", "Sunlight (AM1.5G) offers 10.5 mA/cm² above the band gap of 2.21 eV, of which a film 500 nm thick on a mirror, with no reflection at its front, absorbs 4.2 by direct transitions. With only the radiative loss of a perfect absorber with that gap, a film's efficiency would be 7.2%. With so indirect a gap a real film also absorbs with a phonon's help, as silicon does, and could be far more efficient."]}, "run_times": {"this_property": ["HSE06 single point with band energies (9 atoms, 5×5×5 k-mesh, bands at 5 k-points): 45 s on 16 vCPUs (Intel Xeon).", "r²SCAN single point with independent-particle optics (9 atoms, 5×5×5 k-mesh, 109 bands, k·p interpolation between the k-points): 56 s on 4 vCPUs (Intel Xeon).", "r²SCAN single point with independent-particle optics (9 atoms, 5×5×5 k-mesh, 1 k-point for the optics, 21 empty bands): 19 s on 4 vCPUs (Intel Xeon).", "Together these used 17 vCPU-minutes."]}}